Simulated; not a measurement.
{"formula": "CsSc(SeO3)2", "space_group": "Pnma", "property": "lattice thermal conductivity", "of": {"temperature_K": 300}, "method": {"name": "the phonons' Boltzmann equation by relaxation times, with three-phonon and isotope scattering, and wave-like tunnelling between branches, on forces from r²SCAN", "program": "The DFT code and phono3py 4.13, with our own scripts for the force constants", "known_error": "In our tests near 300 K, some in PBEsol, crystals that were too anharmonic for this method or had imaginary modes came out at 0.3 to 4 times the measured value."}, "notes": ["An element's sites are numbered in the order in which the structure lists them.", "Wavevectors q are in the reciprocal axes of the conventional cell.", "The remaining notes are on the crystal's structure and ground state.", "The gap in r²SCAN is typically 20 to 30% too narrow, by our tests."], "caution": "Some of these results are doubtful; see the notes after them.", "values": {"conductivity_W_per_m_K": null}, "structure": {"cell": {"a": 17.629, "b": 5.629, "c": 7.015}, "sites": [["Cs", "4c", 0.1064, 0.25, 0.1299], ["Sc", "4c", 0.3705, 0.25, 0.1465], ["Se", "4c", 0.0314, 0.25, 0.6091], ["Se", "4c", 0.2505, 0.25, 0.5844], ["O", "4c", 0.315, 0.25, 0.405], ["O", "4c", 0.4348, 0.25, 0.8848], ["O", "8d", 0.0524, 0.0139, 0.7518], ["O", "8d", 0.1953, 0.0164, 0.5209]], "relaxed_in": "r²SCAN", "starting_structure": "a measured one from the Crystallography Open Database"}, "ground_state": {"method": "r²SCAN", "program": "dft", "energy_above_hull_meV_per_atom": 0, "magnetic_order": "none"}, "notes_on_the_results": {"notes": ["The conductivity isn't settled, since the fitted force constants give imaginary phonons, among them one of 9i cm⁻¹ at q = (0, 1/5, 0) (in the Brillouin zone of Pnma), with 46% of its kinetic energy on O (17% on O1 and 16% on O4), 24% on Cs, 19% on Se (14% on Se1) and 11% on Sc, which may be the fit's error or a real instability.", "With the imaginary modes simply left out, phono3py gives 0.72 W/(m K) at 300 K, as a mean over directions, with principal values from 0.45 to 0.94. That is by relaxation times and tunnelling, and without four-phonon scattering. It may be far off, and counts as no value. In our test in DFT, five real crystals with modes of up to 110i cm⁻¹ came out at 0.3 to 1.9 times their measured conductivities.", "In its harmonic spectrum, by frozen waves, a mode at Γ or on the zone's boundary is too soft, beside the calculation's noise, to be sure of its frequency or that it's real."]}, "run_times": {"this_property": ["Drawing of randomly displaced supercells: 3 s on 4 vCPUs (AMD EPYC).", "r²SCAN single point, 40 runs: from 10 s (120 atoms, 2 k-points) to 88 s (200 atoms, 3 k-points) on 16 vCPUs, summing to 20 min.", "r²SCAN DFPT permittivity and Born charges with their ground state (40 atoms, 16 k-points, further k-points of its own for the field's response): 42 s on 16 vCPUs (AMD EPYC).", "phono3py, harmonic phonons, after a fit of force constants to given forces (40 atoms, 105 q-points): 3.2 min on 16 vCPUs (Intel Xeon).", "phono3py, phonon Boltzmann transport by relaxation times with three-phonon scattering, after a fit of force constants to given forces (40 atoms, 105 q-points): 5.1 min on 16 vCPUs (Intel Xeon).", "Together these used 7.8 vCPU-hours."]}}